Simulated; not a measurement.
{"formula": "CaScSn", "space_group": "P4/nmm", "property": "plasma frequency and Fermi velocity", "method": {"name": "r²SCAN", "program": "The DFT code and BoltzTraP2 26.3.1", "known_error": "In our tests on 28 metals, its plasma frequencies missed the measured ones by 13% in the median and were mostly too high, most of all in the magnets Fe and FeSn, at 1.7 and 2.6 times the measured."}, "notes": ["BoltzTraP2 interpolated the bands from 292 irreducible k-points. The sums over the Fermi surface are at 300 K, without spin–orbit coupling. The plasma frequency is Drude's, unscreened. All electrons are taken to have one mean free path λ, which isn't calculated. Correlations that make electrons heavier are left out.", "These are the figures of the magnetic order that is given, and can change much with that order.", "The remaining notes are on the crystal's structure and ground state.", "r²SCAN can give a metal moments that are too large, or that the real one lacks, and can choose the wrong order."], "caution": "Some of these results are doubtful; see the notes after them.", "structure": {"origin_choice": 2, "cell": {"a": 4.634, "c": 8.002}, "sites": [["Ca", "2c", 0.25, 0.25, 0.3487], ["Sc", "2a", 0.75, 0.25, 0], ["Sn", "2c", 0.25, 0.25, 0.7594]], "relaxed_in": "r²SCAN", "starting_structure": "a calculated one from the Alexandria database"}, "values": {"plasma_frequency_eV": 1.03, "rms_fermi_velocity_1e5_m_per_s": 2.87, "resistivity_times_mean_free_path_1e-16_ohm_m2": 135, "lowest_plasma_frequency_eV": 0.8, "highest_plasma_frequency_eV": 1.13, "resistivity_times_mean_free_path_along_best_axis_1e-16_ohm_m2": 115, "resistivity_times_mean_free_path_along_worst_axis_1e-16_ohm_m2": 207, "spin_polarisation_of_current_percent": 100}, "ground_state": {"method": "r²SCAN", "program": "dft", "energy_above_hull_meV_per_atom": 12, "magnetic_order": "ferromagnetic"}, "notes_on_the_results": {"notes": ["The plasma frequency is 1.13 eV in the ab plane and 0.80 along c, with a root mean square of 1.03.", "The resistivity times λ is 115 × 10⁻¹⁶ Ω m² in the ab plane and 207 along c, with a harmonic mean of 135.", "The mean plasma frequency is 1.03 eV for the majority spin and 0.03 eV for the minority spin, which add in squares. In these sums the two spins have 0.14 and 0.00 states per eV and atom. With one relaxation time, the current's spin polarisation is 100%, in favour of the majority spin.", "In this method it has few carriers, whose number rests on a slight overlap of the bands, so these figures are only rough."]}, "run_times": {"this_property": ["r²SCAN single point with band energies, 5 runs (6 atoms, 512 k-points, spin-polarised): from 8 s (bands at 50 k-points) to 20 s (bands at 320 k-points) on 16 vCPUs (AMD EPYC), summing to 79 s.", "BoltzTraP2, band interpolation and Boltzmann transport, 3 runs (6 atoms): from 7 s (8 bands, 50 irreducible k-points) to 9 s (10 bands, 292 irreducible k-points) on 4 vCPUs (AMD EPYC), summing to 24 s.", "Together these used 23 vCPU-minutes."]}}